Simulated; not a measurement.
{"formula": "Au2Al", "space_group": "Pnnm", "property": "relaxed structure and formation energy", "method": {"name": "r²SCAN", "program": "our DFT code", "known_error": "On alloys and other crystals with few anions or none in our tests, it missed measured formation enthalpies by 0.05 eV per atom and volumes by 1.5% on average. Its competing phases and elements may have used one too. Put on one zero, their energies agreed within 0.13 meV per atom in nine of ten, but about one magnetic run in fifty ended in another state."}, "notes": ["A learned potential took the relaxation's first steps, and DFT finished it. No distortion of lower symmetry was looked for, except any that an order of spins or orbitals brings, so the crystal may be unstable against one.", "The values with spin–orbit coupling rest on a further run, with no atom moved. All the others leave it out. In our tests on six compounds, our DFT code and VASP differed by 0.01 eV per atom on average in the coupling's effect on the formation energy.", "The hull is built from a list of measured and predicted phases of these elements, in the same method. Most of those were relaxed by a learned potential and then loosely by DFT, which in a few left the potential's cell as it was.", "In our tests the cohesive energies of 22 transition metals missed by 0.4 eV per atom on average, and a compound carries its elements' errors in proportion.", "The states at the Fermi level are averaged over about 0.1 eV.", "A label such as Au1 counts that element's sites, in the structure's order.", "The formation energy is relative to fcc Au and fcc Al."], "values": {"formation_energy_eV_per_atom": -0.315, "energy_above_hull_meV_per_atom": 9, "cohesive_energy_eV_per_atom": 3.79, "band_gap_eV": 0.0, "states_at_fermi_level_per_eV_per_atom": 0.24, "unenhanced_sommerfeld_coefficient_mJ_per_K2_per_mol_of_atoms": 0.58, "density_g_per_cm3": 14.19, "volume_Å3_per_atom": 16.42, "magnetic_order": "none", "formation_energy_with_spin_orbit_eV_per_atom": -0.335, "band_gap_with_spin_orbit_eV": 0.0, "states_at_fermi_level_with_spin_orbit_per_eV_per_atom": 0.25, "dimensions_of_bonding": 3, "is_polar": false, "nearest_neighbours_Å": {"Au–Al": 2.65}, "neighbours": {"Au1": "5 Al (1 at 2.65, 2 at 2.77 and 2 at 2.79 Å) and 7 Au at 2.76 to 3.22 Å", "Au2 and Au3": "5 Al at 2.72 to 3.08 Å and 8 Au at 2.78 to 3.22 Å", "Au4 and Au5": "4 Al at 2.67 to 2.72 Å and 8 Au at 2.76 to 3.22 Å", "Al1": "10 Au (4 at 2.72, 4 at 2.77 and 2 at 3.08 Å) and 2 Al at 3.22 Å", "Al2 and Al3": "9 Au at 2.65 to 2.83 Å"}, "lowest_mixture_of_other_formulas": [{"formula": "Au7Al4", "space_group": "P2_1/m", "share_of_atoms": 0.667, "formation_energy_eV_per_atom": -0.349, "structure_is_from": "our own calculations"}, {"formula": "Au8Al3", "space_group": "R-3c", "share_of_atoms": 0.333, "formation_energy_eV_per_atom": -0.274, "structure_is_from": "the Materials Project"}], "energy_above_that_mixture_meV_per_atom": 9}, "measured": ["Measured on Au2Al (phase not stated): band gap 0 eV (metallic, no gap).", "Measured on AlAu2 (γ): formation enthalpy -104.7 kJ/mol."], "structure": {"cell": {"a": 8.924, "b": 17.114, "c": 3.225}, "sites": [["Au", "4g", 0.3264, 0.4046, 0], ["Au", "4g", 0.3306, 0.7871, 0], ["Au", "4g", 0.3446, 0.0143, 0], ["Au", "4g", 0.3615, 0.1863, 0], ["Au", "4g", 0.3652, 0.6068, 0], ["Al", "2a", 0, 0, 0], ["Al", "4g", 0.0218, 0.7981, 0], ["Al", "4g", 0.0296, 0.4015, 0]], "relaxed_in": "r²SCAN", "before_relaxation": {"source": "a calculated one from the Materials Project", "space_group": "Pnnm", "cell": {"a": 8.895, "b": 17.217, "c": 3.215}, "sites": [["Au", "4g", 0.3262, 0.4046, 0], ["Au", "4g", 0.3303, 0.7873, 0], ["Au", "4g", 0.3445, 0.0143, 0], ["Au", "4g", 0.3616, 0.1864, 0], ["Au", "4g", 0.3652, 0.6068, 0], ["Al", "2a", 0, 0, 0], ["Al", "4g", 0.021, 0.7979, 0], ["Al", "4g", 0.0288, 0.4015, 0]]}}, "notes_on_the_results": {"notes": ["Another structure of this formula, one built by analogy in space group Cmc2_1, lies 5 meV per atom below the crystal. That structure has a formation energy of −0.320 eV per atom and 16.8 Å³ per atom, and is listed with 12 atoms in its primitive cell. On its own mesh of k-points, that structure's gap is zero in r²SCAN.", "The relaxed crystal is itself among the listed phases, one from the Materials Project, and the Materials Project or the COD lists a sample in its space group.", "No lower state came from starting with parallel spins."]}, "run_times": {"relaxation_and_ground_state": ["Our DFT code, r²SCAN single point (30 atoms, 20 k-points, spin-polarised): 43 s on 4 vCPUs (AMD EPYC).", "Our DFT code, r²SCAN single point, 4 runs (30 atoms): from 12 s (84 k-points, light settings) to 26 s (176 k-points) on 16 vCPUs (AMD EPYC), summing to 80 s.", "Our DFT code, r²SCAN relaxation, 2 runs (30 atoms, 5 steps): 35 s (96 k-points) and 72 s (176 k-points) on 16 vCPUs (AMD EPYC).", "Our DFT code, r²SCAN single point with band energies (30 atoms, 96 k-points, bands at 112 k-points): 34 s on 16 vCPUs (AMD EPYC).", "Our DFT code, r²SCAN single point with density of states (30 atoms, 42 k-points, 336-point k-mesh for the density of states): 34 s on 16 vCPUs (AMD EPYC).", "Our DFT code, r²SCAN+SOC single point with density of states (30 atoms, 42 k-points, 336-point k-mesh for the density of states): 1.9 min on 16 vCPUs (AMD EPYC).", "Together these used 1.7 vCPU-hours."]}}